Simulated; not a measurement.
{"formula": "ZnCoPu2O8", "space_group": "Cmmm", "property": "magnetic ground state among collinear orders", "method": {"name": "r²SCAN+U (U = 2.3 eV on Co and 1 eV on Pu)", "program": "dft", "known_error": "On oxides and halides with a U in our tests, it told rightly whether a magnet has a net moment or is an antiferromagnet in 158 of 184, missed measured ordered moments by 0.3 μB on average, and gave an order to 10 of 11 that really have none."}, "notes": ["The moments are spins alone, and a site's is that within a sphere whose radius is about 0.4 of its atom's shortest bond.", "A label such as O1 counts that element's sites, in the structure's order.", "The values with spin–orbit coupling rest on a further run, with no atom moved and the spins started along c. All the others leave it out. A small change in an actinide's spin doesn't show that the coupling matters little.", "The moments on plutonium are the spins alone, without the orbital moment, which opposes the spin and is usually as large or larger. The real moments on plutonium, and their order, may be quite different, or they may vanish.", "In our tests on oxides, the gap in r²SCAN with a U missed measured ones by 0.5 eV on average, and was about as often too wide as too narrow."], "caution": "Some of these results are doubtful; see the notes after them.", "structure": {"cell": {"a": 6.49, "b": 6.47, "c": 6.991}, "sites": [["Zn", "2a", 0, 0, 0], ["Co", "2d", 0, 0, 0.5], ["Pu", "4l", 0, 0.5, 0.2505], ["O", "4i", 0, 0.2987, 0], ["O", "4j", 0, 0.2993, 0.5], ["O", "8o", 0.2081, 0, 0.2531]], "relaxed_in": "r²SCAN+U (U = 2.3 eV on Co and 1 eV on Pu)", "starting_structure": "a calculated one from the Alexandria database"}, "values": {"magnetic_order": "antiferromagnetic", "kind_of_order_is_decided_in_this_method": true, "net_moment_μB_per_formula_unit": 0.0, "site_moments_μB": {"Co": [2.51, -2.51], "Pu": [2.0, -2.0], "O1": [0.07, -0.07], "O2": [0.11, -0.11], "O3": [0.12, -0.12]}, "with_spin_orbit": {"sizes_of_spin_moments_μB": {"Co": 2.51, "Pu": 1.83}}, "without_it_on_the_same_k_points": {"sizes_of_spin_moments_μB": {"Co": 2.51, "Pu": 2.0}}, "list_of_orders": [{"order": "the ground state's order (spins opposed in none of the Pu–Pu pairs at 3.49 Å, half of the Co–Pu pairs at 3.68 Å, all of the Co–Co pairs at 4.55 Å and all at 4.62 Å)", "energy_meV_per_magnetic_atom": -8.7}, {"order": "parallel spins", "energy_meV_per_magnetic_atom": 0}, {"order": "spins opposed in none of the Pu–Pu pairs at 3.49 Å, half of the Co–Pu pairs at 3.68 Å, none of the Co–Co pairs at 4.55 Å and all at 4.62 Å", "energy_meV_per_magnetic_atom": 8.8}, {"order": "Co opposed to Pu (spins opposed in none of the Pu–Pu pairs at 3.49 Å, all of the Co–Pu pairs at 3.68 Å, none of the Co–Co pairs at 4.55 Å and none at 4.62 Å)", "energy_meV_per_magnetic_atom": 23}, {"order": "spins opposed in all of the Pu–Pu pairs at 3.49 Å, half of the Co–Pu pairs at 3.68 Å, none of the Co–Co pairs at 4.55 Å and all at 4.62 Å", "energy_meV_per_magnetic_atom": 42}]}, "ground_state": {"method": "r²SCAN+U", "program": "dft", "energy_above_hull_meV_per_atom": 166}, "notes_on_the_results": {"notes": ["By their coarse meshes of k-points, the list's energies can be several meV off.", "Spins are parallel out to 3.50 Å, and opposed in half of the Co–Pu pairs at 3.68 Å and in all of the Co–Co pairs at 4.58 Å. The spins form alternating (010) layers, 3.2 Å apart.", "This is the lowest state found from 18 collinear starts. The list's distances and energies, per Co or Pu atom, are from rougher runs with fewer k-points, on the structure relaxed from parallel spins. With the two compared states relaxed and with the full k-points, this state lies 9.2 meV per Co or Pu atom below parallel spins. The list leaves out further states, from +9.8 up.", "An order of the f orbitals strains the crystal by up to 0.9% and shifts atoms by up to 0.06 Å, which is averaged out in the structure that is given.", "The electrons with a U may settle in several states, and this is the lowest that a search found in this cell. The orbitals with a U have less symmetry than the starting structure, and the atoms were free to follow. A run that starts from free atoms' orbitals, with high parallel spins, ends instead in a metal. That lies 12 meV per atom above the lowest state that a search of the orbitals finds, with both on a starting guess that a learned potential had relaxed and DFT hadn't."]}}